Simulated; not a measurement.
{"formula": "SnF2", "space_group": "P4_2/mnm", "property": "spin–orbit splittings at the band edges", "method": {"name": "r²SCAN with spin–orbit coupling", "program": "dft", "known_error": "In our tests on 11 semiconductors with no atom heavier than tellurium, r²SCAN's split-off energies were typically 5% under the measured ones (in Carrier and Wei, arXiv:cond-mat/0403409), while its gaps are usually too narrow, and its spin splittings have had only one test against measurement (Sakano et al., arXiv:1205.3005)."}, "notes": ["The bands, and so the gap, were made self-consistent with spin–orbit coupling, with no atom moved.", "The crystal has an inversion, which with time reversal keeps every level twofold, so no band's spins are split.", "Coordinates of k are in the reciprocal axes of the conventional cell.", "The remaining notes are on the crystal's structure and ground state.", "The gap of a halide in r²SCAN is typically 25 to 35% too narrow, by our tests."], "structure": {"cell": {"a": 5.425, "c": 3.875}, "sites": [["Sn", "2a", 0, 0, 0], ["F", "4f", 0.3087, 0.3087, 0]], "relaxed_in": "r²SCAN", "starting_structure": "a calculated one from the Open Quantum Materials Database"}, "values": {"r²SCAN_gap_without_the_coupling_eV": 2.76, "r²SCAN_gap_with_the_coupling_eV": 2.71, "valence_top_at": "near k = (0, 0, 0.25)", "conduction_bottom_at": "Γ", "valence_spin_splitting_meV": 0, "valence_spin_splitting_coefficient_α_eV_Å": 0, "conduction_spin_splitting_meV": 0, "conduction_spin_splitting_coefficient_α_eV_Å": 0}, "ground_state": {"method": "r²SCAN", "program": "dft", "energy_above_hull_meV_per_atom": 195, "magnetic_order": "none"}, "notes_on_the_results": {"notes": ["Without the coupling, neither edge is a threefold level that lies clear of the other bands, so no split-off energy is given.", "The remaining notes are on the crystal's structure and ground state.", "The crystal lies 195 meV per atom above another structure of this formula, one from our own calculations in space group Pbcn.", "Another structure of this formula, a measured one (COD 1523455) in space group C2/c, lies 190 meV per atom below the crystal."]}, "run_times": {"this_property": ["r²SCAN+SOC single point with band energies (6 atoms, 72 k-points, with a search for the band edges over many further k-points): 3 s on 16 vCPUs (AMD EPYC)."]}}